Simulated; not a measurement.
{"material": "A free film of rutile (P4₂/mnm) GeO2 with (110) faces, 6 layers of cations thick, in a 2×1 cell, at its crystal's own lattice, bare, doped with 1 × (2 N for O and 1 O vacancy) in the cell", "series": ["A free film of a compound in the phase rutile (P4₂/mnm) with (110) faces, 6 layers of cations thick, in a 2×1 cell, at its crystal's own lattice, bare, doped with 1 × (2 N for O and 1 O vacancy) in the cell. What changes is the compound.", "A free film of rutile (P4₂/mnm) GeO2 with (110) faces, 6 layers of cations thick, in a 2×1 cell, at its crystal's own lattice, bare, doped with 1 × (a dopant's neutral group) in the cell. What changes is the dopant."], "method": "Plane-wave PAW DFT in VASP 6.6.1, with static nuclei and a 600 eV cutoff, on a neutral periodic film of Ge24O45N2 with 14 Å of vacuum and a dipole correction. It was cut from the crystal's r²SCAN+rVV10 structure (indexed on a cell of 4.404, 4.404 and 2.875 Å at 90.0°, 90.0° and 90.0°), with a face of 5.749 × 6.228 Å at 90.0°. Energies are on a 3×3 k-mesh. Levels are on a 3×4 one with Γ, which can miss a band's edge, and so are HSE06's energies, as differences from r²SCAN+rVV10's. One-shot HSE06 is HSE06's energy and levels on r²SCAN+rVV10's orbitals, without self-consistency. There is no vibrational energy, substrate or electrode. The cell has 24 cation sites, 4 in each layer, so the dopants aren't dilute. At each depth the learned potential PET-MAD, with an electrostatic term of ours, searched their sites and surroundings, from the undoped film's r²SCAN+rVV10 structure. The dopants stay in the named layers of cations, or for an anion beside them, and anything that only balances their charge may lie about a layer further. The middle is only 2 layers under a face's, so it isn't the bulk. It is both central layers, which dopants may share, so the sign of the vacuum's step there can depend on which the search took. r²SCAN+rVV10 relaxed the lowest few, with every atom free and steps from PET-MAD, and the other functionals' values are single points on the lowest that keeps the phase, or failing that the lowest. For the solution energy the undoped film takes up 2 NH3 and gives off 3 H2O, with molecules as free ones at 0 K. By our own mark, a doped film keeps its phase if the bonds of the half of its cations that lie furthest from the dopants are, as vectors, within 0.16 Å of the undoped film's on average.", "known_errors": ["r²SCAN+rVV10's segregation energies, against 4 estimated from annealed surfaces (Y in ZrO2 and Al2O3, Ca in MgO and Mg in Al2O3): 143% off on average (our mark is 50%), and 3 are too large in size; 4 of 4 have the right sign. This missed our marks. Their trends across dopants, and the solution energies, are unchecked.", "The crystals' ionisation energies in HSE06, one-shot or self-consistent, against 9 from photoemission on oxides and GaN: 7% off on average (our mark is 10%), and 3 are too large in size; the changes between them are 71% off (mark 50%), and 24 of 27 go the right way. This missed our marks.", "A search with twice the effort, from another seed, found a lower form, by over 0.05 eV a cell, in 3 of 35 of the dopants' depths that keep their phase. The largest gain was 1.05 eV a cell, or 70% of their mean solution energy.", "In PBEsol, Quantum ESPRESSO's energies for each area differ from VASP's by 1.1% on average, in 82 of our bare films.", "On average over the 15 of our bare GeO2 films that had both, one-shot HSE06 differs from self-consistent HSE06 by 0.5% in the energy for each area, +0.01 eV (+0.1%) in the ionisation energy and -0.02 eV (-0.6%) in the gap.", "A dopant's own empty level may be further off. One-shot gaps are wider than self-consistent ones by 10% in TiO2, 32% in CeO2, and within 5% of them in our other compounds that had both.", "A doped film often has several nearly tied forms, and which is lowest can change the vacuum's step by 1 eV, or as much as its whole size."], "thickness_at_the_crystal's_density_nm": 1.87, "segregation_energy_eV_per_N": {"about": "The film's energy with the dopants there, over that with them in its middle.", "in the top layer": {"r²SCAN+rVV10": -0.987, "r²SCAN": -0.928, "PBEsol": -0.806, "LDA": -0.895, "one-shot HSE06": -0.837, "methods_agree_on_the_sign": "yes"}, "in the second layer": {"r²SCAN+rVV10": -0.239, "r²SCAN": -0.257, "PBEsol": -0.228, "LDA": -0.162, "one-shot HSE06": -0.26, "methods_agree_on_the_sign": "yes"}}, "about_the_edges": "Against the vacuum beside each face. The film's own edges are its last filled and first empty levels, wherever in the film they lie.", "the_undoped_film's_own_edges_eV": {"r²SCAN+rVV10": {"top": {"ionisation_energy": 8.2, "electron_affinity": 6.05}, "bottom": {"ionisation_energy": 8.2, "electron_affinity": 6.05}, "gap": 2.15}, "one-shot HSE06": {"top": {"ionisation_energy": 9.08, "electron_affinity": 5.75}, "bottom": {"ionisation_energy": 9.08, "electron_affinity": 5.74}, "gap": 3.34}}, "about_the_sites": "Coordinations are Hoppe's effective ones, with their weighted bond lengths, and charges are Bader's. A vacancy's place is the undoped film's O site that is left over when the others are paired with the doped film's anions. Those often move so that two or more sites share the vacancy, and another of them, a few Å away, could then as well have been given.", "with_the_dopants": {"in the top layer": {"search": "PET-MAD relaxed 796 starts, of which 0 left the phase, and r²SCAN+rVV10 relaxed 3. The others ended +0.03 and +0.10 eV from this one.", "r²SCAN+rVV10_change_in_the_bonds_far_from_them_A": 0.0, "that_change_in_each_layer_from_the_top_A": [0.39, 0.06, 0.02, 0.01, 0.0, 0.0], "solution_energy_eV_per_N": {"r²SCAN+rVV10": 1.685, "r²SCAN": 1.634, "PBEsol": 1.431, "LDA": 1.629, "one-shot HSE06": 1.451, "methods_agree_on_the_sign": "yes"}, "change_from_the_undoped_film_in_the_top's_vacuum_over_the_bottom's_eV": {"r²SCAN+rVV10": -0.32, "r²SCAN": -0.33, "PBEsol": -0.28, "LDA": -0.29}, "the_film's_own_edges_eV": {"r²SCAN+rVV10": {"top": {"ionisation_energy": 6.88, "electron_affinity": 5.81}, "bottom": {"ionisation_energy": 7.2, "electron_affinity": 6.13}, "gap": 1.07}, "one-shot HSE06": {"top": {"ionisation_energy": 7.67, "electron_affinity": 5.5}, "bottom": {"ionisation_energy": 7.99, "electron_affinity": 5.82}, "gap": 2.17}}, "r²SCAN+rVV10_sites": [{"what": "N", "depth_under_the_top_layer_A": -0.33, "as": "1 N on 3 cations at 1.87 Å, -1.50 e"}, {"what": "N", "depth_under_the_top_layer_A": -0.33, "distances_to_those_before_A": [3.6], "as": "1 N on 3 cations at 1.87 Å, -1.50 e"}, {"what": "O vacancy", "depth_under_the_top_layer_A": -1.27, "distances_to_those_before_A": [2.6, 2.61]}]}, "in the second layer": {"search": "PET-MAD relaxed 810 starts, of which 0 left the phase, and r²SCAN+rVV10 relaxed 3. The others ended +0.06 and +0.28 eV from this one.", "r²SCAN+rVV10_change_in_the_bonds_far_from_them_A": 0.01, "that_change_in_each_layer_from_the_top_A": [0.35, 0.29, 0.03, 0.01, 0.01, 0.0], "solution_energy_eV_per_N": {"r²SCAN+rVV10": 2.433, "r²SCAN": 2.305, "PBEsol": 2.008, "LDA": 2.362, "one-shot HSE06": 2.028, "methods_agree_on_the_sign": "yes"}, "change_from_the_undoped_film_in_the_top's_vacuum_over_the_bottom's_eV": {"r²SCAN+rVV10": -1.67, "r²SCAN": -1.69, "PBEsol": -1.52, "LDA": -1.51}, "the_film's_own_edges_eV": {"r²SCAN+rVV10": {"top": {"ionisation_energy": 6.14, "electron_affinity": 5.29}, "bottom": {"ionisation_energy": 7.81, "electron_affinity": 6.97}, "gap": 0.84}, "one-shot HSE06": {"top": {"ionisation_energy": 6.85, "electron_affinity": 4.99}, "bottom": {"ionisation_energy": 8.52, "electron_affinity": 6.67}, "gap": 1.85}}, "r²SCAN+rVV10_sites": [{"what": "N", "depth_under_the_top_layer_A": 3.13, "as": "1 N on 3 cations at 1.87 Å, -1.53 e"}, {"what": "O vacancy", "depth_under_the_top_layer_A": 1.42, "distances_to_those_before_A": [2.48]}, {"what": "N", "depth_under_the_top_layer_A": 3.13, "distances_to_those_before_A": [3.62, 2.49], "as": "1 N on 3 cations at 1.87 Å, -1.53 e"}]}, "in the middle": {"search": "PET-MAD relaxed 868 starts, of which 0 left the phase, and r²SCAN+rVV10 relaxed 2. The others ended +0.10 eV from this one.", "r²SCAN+rVV10_change_in_the_bonds_far_from_them_A": 0.01, "that_change_in_each_layer_from_the_top_A": [0.01, 0.01, 0.03, 0.46, 0.04, 0.02], "solution_energy_eV_per_N": {"r²SCAN+rVV10": 2.672, "r²SCAN": 2.562, "PBEsol": 2.237, "LDA": 2.524, "one-shot HSE06": 2.288, "methods_agree_on_the_sign": "yes"}, "change_from_the_undoped_film_in_the_top's_vacuum_over_the_bottom's_eV": {"r²SCAN+rVV10": -0.01, "r²SCAN": -0.01, "PBEsol": -0.02, "LDA": -0.02}, "the_film's_own_edges_eV": {"r²SCAN+rVV10": {"top": {"ionisation_energy": 8.07, "electron_affinity": 6.2}, "bottom": {"ionisation_energy": 8.08, "electron_affinity": 6.21}, "gap": 1.87}, "one-shot HSE06": {"top": {"ionisation_energy": 8.81, "electron_affinity": 5.87}, "bottom": {"ionisation_energy": 8.82, "electron_affinity": 5.88}, "gap": 2.94}}, "r²SCAN+rVV10_sites": [{"what": "N", "depth_under_the_top_layer_A": 9.39, "as": "1 N on 3 cations at 1.80 Å, -1.55 e"}, {"what": "N", "depth_under_the_top_layer_A": 9.39, "distances_to_those_before_A": [3.54], "as": "1 N on 3 cations at 1.78 Å, -1.60 e"}, {"what": "O vacancy", "depth_under_the_top_layer_A": 9.4, "distances_to_those_before_A": [2.88, 2.15]}]}}, "r²SCAN+rVV10_structure_with_the_dopants_in_the_top_layer": {"cell_A": [[5.749, 0.0, 0.0], [0.0, 6.228, 0.0], [0.0, 0.0, 32.1]], "fractional_positions": {"O": "0.0047 0.0021 0.7818; 0.2614 0.2907 0.7474; 0.7482 0.7136 0.7473; 0.5047 0.0022 0.7101; 0.0048 0.0022 0.7031; 0.0047 0.5013 0.6842; 0.5047 0.5013 0.6829; 0.2564 0.8072 0.6467; 0.7528 0.1952 0.6466; 0.7528 0.8071 0.6463; 0.2565 0.1953 0.6462; 0.0045 0.5012 0.6083; 0.5045 0.5013 0.6079; 0.5044 0.0008 0.5873; 0.0044 0.0009 0.5870; 0.2539 0.3064 0.5489; 0.7546 0.3064 0.5489; 0.7546 0.6953 0.5489; 0.2539 0.6953 0.5489; 0.0041 0.0009 0.5119; 0.5041 0.0009 0.5118; 0.5039 0.5009 0.4892; 0.0039 0.5009 0.4891; 0.2538 0.1947 0.4522; 0.7538 0.1947 0.4522; 0.2538 0.8072 0.4522; 0.7538 0.8072 0.4522; 0.5037 0.5010 0.4134; 0.0037 0.5010 0.4134; 0.0036 0.0014 0.3936; 0.5036 0.0014 0.3936; 0.2535 0.6980 0.3548; 0.7535 0.6980 0.3548; 0.7535 0.3047 0.3547; 0.2535 0.3047 0.3547; 0.5035 0.0013 0.3185; 0.0035 0.0013 0.3185; 0.0035 0.5018 0.2944; 0.5035 0.5018 0.2944; 0.2533 0.1874 0.2536; 0.7533 0.1874 0.2536; 0.7533 0.8160 0.2535; 0.2533 0.8160 0.2535; 0.0033 0.5017 0.2182; 0.5033 0.5017 0.2182", "N": "0.7484 0.3208 0.7534; 0.2612 0.6836 0.7534", "Ge": "0.0048 0.5022 0.7441; 0.2328 0.9829 0.7436; 0.7768 0.0216 0.7436; 0.5048 0.5021 0.7413; 0.5046 0.0012 0.6477; 0.7548 0.5014 0.6459; 0.2545 0.5008 0.6459; 0.0046 0.0012 0.6455; 0.7532 0.0007 0.5496; 0.2553 0.0009 0.5496; 0.5042 0.5008 0.5486; 0.0042 0.5008 0.5484; 0.0038 0.0009 0.4532; 0.5038 0.0009 0.4531; 0.2539 0.5009 0.4510; 0.7537 0.5009 0.4510; 0.2534 0.0013 0.3572; 0.7536 0.0013 0.3572; 0.0035 0.5013 0.3523; 0.5035 0.5013 0.3523; 0.5033 0.0016 0.2624; 0.0033 0.0016 0.2624; 0.7533 0.5016 0.2516; 0.2533 0.5016 0.2516"}}, "run_times": ["a crystal's r²SCAN+rVV10 relaxation in VASP, with steps from PET-MAD (6 atoms): 347 s on 16 vCPUs (AMD EPYC).", "a search of the faces with the learned potential PET-MAD, 4 runs (36 to 72 atoms): 103 to 192 s each on 16 vCPUs (AMD EPYC, Intel Xeon).", "a film's r²SCAN+rVV10 relaxation in VASP, with steps from PET-MAD (36 atoms): 1,713 s on 16 vCPUs (AMD EPYC).", "a film's r²SCAN+rVV10 relaxation in VASP, with steps from PET-MAD, 13 runs (71 to 72 atoms): 992 to 2,353 s each on 32 vCPUs (AMD EPYC, Intel Xeon).", "a search of the dopants' sites with the learned potential PET-MAD, 12 runs (71 atoms): 154 to 323 s each on 32 vCPUs (AMD EPYC, Intel Xeon).", "a film's single points in VASP, in r²SCAN+rVV10, r²SCAN, PBEsol and the LDA, with Bader's charges by critic2, 4 runs (71 to 72 atoms): 2,282 to 2,715 s each on 32 vCPUs (AMD EPYC).", "a film's one-shot HSE06 single point in VASP, after one in r²SCAN+rVV10, 4 runs (71 to 72 atoms): 2,265 to 3,310 s each on 32 vCPUs (AMD EPYC, Intel Xeon).", "a crystal's single points in VASP, in r²SCAN+rVV10, r²SCAN, PBEsol and the LDA, with Bader's charges by critic2 (12 atoms): 456 s on 8 vCPUs (AMD EPYC).", "a crystal's one-shot HSE06 single point in VASP, after one in r²SCAN+rVV10 (12 atoms): 627 s on 16 vCPUs (AMD EPYC).", "a molecule's r²SCAN+rVV10 relaxation in VASP, and its single points in the other functionals, 2 runs (3 to 4 atoms): 344 to 457 s each on 16 vCPUs (AMD EPYC, Intel Xeon).", "a film's r²SCAN+rVV10 single point in VASP, as a triplet (71 atoms): 3,786 s on 32 vCPUs (AMD EPYC)."]}